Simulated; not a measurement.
{"formula": "Ta4Mo3Fe", "space_group": "Pmmm", "property": "orbital make-up of the electronic states", "method": {"name": "r²SCAN, with Löwdin's projections of the states", "program": "our DFT code", "known_error": "In our tests on 61 crystals, our DFT code and VASP agreed within 0.05 eV on a centre and 1 point on a share nine times in ten, but another choice of orbitals often changes a share by 10 to 60% of itself, and typically moves a centre by 0.1 eV, or by 0.3 for an early metal's d and 0.7 for a metal's p."}, "notes": ["Our DFT code projects the states on free atoms' orbitals, made orthogonal by Löwdin's method, and our own script averages over energy, so counts and shares are approximate.", "A shell's centre is the mean energy of the middle 80% of its filled states, over all its element's atoms, and its marks are the means around their 10% and 90% points. Its count includes its share of the bonds, so a formally empty shell has one too.", "Energies are from the Fermi level, and states are counted down to −12 eV, or −17 for Ta 5d and Mo 4d. A shell may have gaps between its marks, so its centre is a mean and needn't be a level. Weight in a distant band can pull a mark far out, and the centre too.", "Densities of states are of both spins, and are converged to about 5%, except beside narrow peaks and in dips. Those at the Fermi level are averaged over about 0.1 eV, so beside a steep edge they take in its tail.", "The rest of the states lies in shells that aren't named, such as most elements' outer s, or in no orbital, as between the atoms. Most metals' empty p shells aren't projected on, so their neighbours' counts and shares take in part of that weight.", "These states are calculated without spin–orbit coupling, which would split Ta 5d.", "The remaining notes are on the crystal's structure and ground state.", "r²SCAN puts the magnetic metals Cr, Fe and Co too low in energy beside many of their compounds, so one that has been made can seem unstable, most of all where that element is among its competing phases.", "r²SCAN can give a metal moments that are too large, or that the real one lacks, and can choose the wrong order."], "values": {"filled_shells": {"Ta 5d": {"electrons_per_atom": 3.9, "centre_eV": -2.31, "lower_mark_eV": -4.2, "upper_mark_eV": -0.7}, "Mo 4d": {"electrons_per_atom": 5.4, "centre_eV": -2.17, "lower_mark_eV": -4.2, "upper_mark_eV": -0.6}, "Fe 3d": {"electrons_per_atom": 6.8, "centre_eV": -2.02, "lower_mark_eV": -3.6, "upper_mark_eV": -0.7}}, "states_at_the_fermi_level_per_eV_per_atom": 0.53, "mean_states_per_eV_per_atom_in_ranges_from_the_fermi_level": {"−1.5 to 0 eV": 1.18, "−0.3 to 0 eV": 0.58, "0 to 0.3 eV": 0.58, "0 to 1.5 eV": 0.5}, "shares_at_the_fermi_level_percent": {"Mo 4d": 39, "Ta 5d": 30, "Fe 3d": 14, "the rest": 17}, "states_at_the_fermi_level_per_eV_per_atom_of_its_element": {"Ta 5d": 0.32, "Mo 4d": 0.55, "Fe 3d": 0.6}}, "structure": {"cell": {"a": 3.198, "b": 4.499, "c": 8.962}, "sites": [["Ta", "1a", 0, 0, 0], ["Ta", "1c", 0, 0, 0.5], ["Ta", "2r", 0, 0.5, 0.2568], ["Mo", "1f", 0.5, 0.5, 0], ["Mo", "2s", 0.5, 0, 0.2557], ["Fe", "1h", 0.5, 0.5, 0.5]], "relaxed_in": "r²SCAN", "starting_structure": "a calculated one from the Alexandria database"}, "ground_state": {"method": "r²SCAN", "program": "our DFT code", "energy_above_hull_meV_per_atom": 29, "magnetic_order": "antiferromagnetic"}, "notes_on_the_results": {"notes": ["Within 1.5 eV of the Fermi level the density of states, per eV and atom and averaged over about 0.1 eV, is highest (1.69) at −0.95 eV. It stays above half of that from −2.68 to −0.38 eV, which reaches beyond those 1.5 eV. Within 1.5 eV of the Fermi level it is lowest (0.30) at +0.95 eV."]}, "run_times": {"this_property": ["Our DFT code, r²SCAN single point with density of states (16 atoms, 264 k-points, 1,260-point k-mesh for the density of states, spin-polarised): 3.2 min on 16 vCPUs (AMD EPYC)."]}}